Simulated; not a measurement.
{"formula": "Y6CrO12", "space_group": "R-3", "property": "refractive index and optical absorption", "method": {"name": "r²SCAN by independent particles, moved to HSE06's gap, without excitons, local fields, phonons or spin–orbit coupling", "program": "dft", "known_error": "In our tests on 54 crystals with direct gaps over 1.2 eV, it missed the refractive index measured below the gap by 3% on average, while Abbe numbers were about a quarter too high, and absorption near the edge was often only half the measured."}, "notes": ["The onsets share the error of HSE06's gap. In our tests on eight compounds of Cr, Fe, Co or Ni without moments, HSE06's gap was always wider than the measured one, by 0.5 to 2.3 eV, about as much as it lay above plain r²SCAN's.", "Coordinates of k are in the reciprocal axes of the conventional cell."], "structure": {"cell": {"a": 9.651, "c": 9.282}, "sites": [["Y", "18f", 0.0459, 0.2577, 0.6455], ["Cr", "3a", 0, 0, 0], ["O", "18f", 0.0339, 0.2252, 0.4019], ["O", "18f", 0.041, 0.178, 0.8907]], "relaxed_in": "r²SCAN", "starting_structure": "a guess, made by putting other elements into another crystal's structure, and relaxing or resizing it with learned potentials"}, "values": {"refractive_index_at_long_wavelengths": 2.42, "electronic_permittivity": 5.84, "refractive_index_at_589_nm": 2.8, "refractive_index_at_589_nm_by_polarisation": {"across c": 2.89, "along c": 2.61}, "birefringence_at_long_wavelengths": 0.022, "birefringence_at_589_nm": 0.286, "abbe_number": null, "onset_of_direct_absorption_at_1_per_μm_eV": 1.93, "onset_above_band_gap_eV": 0.08, "onset_of_direct_absorption_at_10_per_μm_eV": 1.97, "direct_absorption_at_589_nm_per_μm": 19, "efficiency_of_an_ideal_solar_cell_0.5_μm_thick_by_direct_absorption_percent": 23.1}, "ground_state": {"method": "r²SCAN", "program": "dft", "energy_above_hull_meV_per_atom": 88, "magnetic_order": "none"}, "notes_on_the_results": {"notes": ["Every transition is moved up by 0.91 eV, which makes the least direct gap 1.93 eV, as in HSE06. The band gap in HSE06 is 1.85 eV, and without phonons nothing is absorbed between the two.", "The transition across r²SCAN's least direct gap, at a point near k = (0.36, 0.52, 0.04), is weak: its Kane energy 2|p|²/m is 0.04 eV, as a mean over polarisations (0.01 across c and 0.10 along c). No transition at that point up to 3.0 eV higher has a mean Kane energy of 1 eV. But absorption is strong just above that gap, so the transition across the least direct gap doesn't describe the edge.", "Up to 9 eV, the mean ε₂, smoothed by 0.1 eV, has peaks of 8.0 at 2.6 eV, 3.1 at 5.6 eV and 4.9 at 8.0 eV.", "Light of 589 nm lies above the direct gap, so the index there is the real part of a complex one, which we haven't tested and which can change fast with the wavelength. The mean index doesn't rise from 656 nm to 486, where it is 3.20 and 2.91, so it has no Abbe number.", "Sunlight (AM1.5G) offers 18.3 mA/cm² above the band gap of 1.85 eV, of which a film 500 nm thick on a mirror, with no reflection at its front, absorbs 16.2 by direct transitions. With only the radiative loss of a perfect absorber with that gap, a film's efficiency would be 23.1%.", "The remaining notes are on the crystal's structure and ground state.", "At its size, the gap in r²SCAN is typically 20 to 40% too narrow, by our tests, and can be under half the real one."]}, "run_times": {"this_property": ["HSE06 single point with band energies (19 atoms, 81 k-points, bands at 5 k-points): 42 s on 16 vCPUs (AMD EPYC).", "r²SCAN single point with independent-particle optics (19 atoms, 162 k-points, 166 bands, k·p interpolation between the k-points): 73 s on 4 vCPUs (AMD EPYC).", "r²SCAN single point with independent-particle optics (19 atoms, 162 k-points, 1 k-point for the optics, 60 empty bands): 34 s on 4 vCPUs (AMD EPYC).", "Together these used 18 vCPU-minutes."]}}